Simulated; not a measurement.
{"formula": "LaIrCu4", "space_group": "Cmmm", "property": "relaxed structure and formation energy", "method": {"name": "r²SCAN", "program": "dft", "known_error": "On alloys and other crystals with few anions or none in our tests, it missed measured formation enthalpies by 0.05 eV per atom and volumes by 1.5% on average. Its competing phases and elements may have used one too. Put on one zero, their energies agreed within 0.13 meV per atom in nine of ten, but about one magnetic run in fifty ended in another state."}, "notes": ["A learned potential took the relaxation's first steps, and DFT finished it. No distortion of lower symmetry was looked for, except any that an order of spins or orbitals brings, so the crystal may be unstable against one.", "The values with spin–orbit coupling rest on a further run, with no atom moved. All the others leave it out.", "The hull is built from a list of measured and predicted phases of these elements, in the same method. Most of those were relaxed by a learned potential and then loosely by DFT, which in a few left the potential's cell as it was.", "In our tests the cohesive energies of 22 transition metals missed by 0.4 eV per atom on average, and a compound carries its elements' errors in proportion.", "The states at the Fermi level are averaged over about 0.1 eV.", "A label such as Cu1 counts that element's sites, in the structure's order.", "The formation energy is relative to double hcp La, fcc Ir and fcc Cu.", "Our list of phases has no other structure of this formula, so none was compared."], "structure": {"cell": {"a": 4.961, "b": 9.375, "c": 4.034}, "sites": [["La", "2a", 0, 0, 0], ["Ir", "2c", 0.5, 0, 0.5], ["Cu", "4f", 0.25, 0.25, 0.5], ["Cu", "4i", 0, 0.3258, 0]], "relaxed_in": "r²SCAN", "before_relaxation": {"source": "a guess, made by putting other elements into another crystal's structure, and relaxing or resizing it with learned potentials", "space_group": "Cmmm", "cell": {"a": 4.947, "b": 9.336, "c": 4.019}, "sites": [["La", "2a", 0, 0, 0], ["Ir", "2c", 0.5, 0, 0.5], ["Cu", "4f", 0.25, 0.25, 0.5], ["Cu", "4i", 0, 0.3235, 0]]}}, "values": {"formation_energy_eV_per_atom": -0.301, "energy_above_hull_meV_per_atom": 0, "cohesive_energy_eV_per_atom": 4.74, "band_gap_eV": 0.0, "states_at_fermi_level_per_eV_per_atom": 0.3, "unenhanced_sommerfeld_coefficient_mJ_per_K2_per_mol_of_atoms": 0.7, "density_g_per_cm3": 10.36, "volume_Å3_per_atom": 15.63, "magnetic_order": "none", "formation_energy_with_spin_orbit_eV_per_atom": -0.297, "band_gap_with_spin_orbit_eV": 0.0, "states_at_fermi_level_with_spin_orbit_per_eV_per_atom": 0.31, "dimensions_of_bonding": 3, "is_polar": false, "nearest_neighbours_Å": {"Cu–Cu": 2.47, "Ir–Cu": 2.6, "La–Cu": 2.97}, "neighbours": {"La": "14 Cu (4 at 2.97, 2 at 3.05 and 8 at 3.33 Å), 4 Ir at 3.20 Å and 2 La at 4.03 Å", "Ir": "8 Cu (4 at 2.60 and 4 at 2.65 Å) and 4 La at 3.20 Å [distorted icosahedron]", "Cu1": "6 Cu (4 at 2.47 and 2 at 2.48 Å), 2 Ir at 2.65 Å and 4 La at 3.33 Å [icosahedron]", "Cu2": "6 Cu (4 at 2.47 and 2 at 2.86 Å), 2 Ir at 2.60 Å and 3 La (2 at 2.97 and 1 at 3.05 Å)"}, "lowest_mixture_of_other_formulas": [{"formula": "LaCu13", "space_group": "Fm-3c", "share_of_atoms": 0.718, "formation_energy_eV_per_atom": -0.077, "structure_is_from": "the Materials Project"}, {"formula": "LaIr2", "space_group": "Fd-3m", "share_of_atoms": 0.154, "formation_energy_eV_per_atom": -0.781, "structure_is_from": "the Materials Project"}, {"formula": "LaIr", "space_group": "P6_3/mmc", "share_of_atoms": 0.128, "formation_energy_eV_per_atom": -0.8, "structure_is_from": "Alexandria"}], "energy_above_that_mixture_meV_per_atom": -23}, "notes_on_the_results": {"notes": ["The relaxed crystal is itself among the listed phases, one built by analogy with a form of LaCu₄Al.", "No lower state came from starting with parallel or opposed spins.", "Its electrons could fill whole bands, but these overlap the next by at least 1.71 eV."]}, "run_times": {"relaxation_and_ground_state": ["The learned potential PET-MAD, first guess at the structure, which DFT may not use (6 atoms): 14 s on 4 vCPUs (AMD EPYC).", "r²SCAN single point, 10 runs: from 8 s (6 atoms, 360 k-points, light settings) to 29 s (12 atoms, 180 k-points, spin-polarised, light settings) on 4 vCPUs (AMD EPYC), summing to 2.4 min.", "r²SCAN single point, 2 runs (12 atoms, 192 k-points, spin-polarised, light settings): 15 to 22 s each on 16 vCPUs (AMD EPYC).", "r²SCAN relaxation (6 atoms, 420 k-points, 5 steps): 29 s on 4 vCPUs (AMD EPYC).", "r²SCAN single point with band energies (6 atoms, 504 k-points, bands at 370 k-points): 12 s on 16 vCPUs (AMD EPYC).", "r²SCAN single point with density of states (6 atoms, 216 k-points, 1,728-point k-mesh for the density of states): 20 s on 4 vCPUs (AMD EPYC).", "r²SCAN+SOC single point with density of states (6 atoms, 216 k-points, 1,728-point k-mesh for the density of states): 20 s on 16 vCPUs (AMD EPYC).", "Together these used 32 vCPU-minutes."]}}